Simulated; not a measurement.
{"formula": "CuAu4Al2", "space_group": "R-3m", "property": "relaxed structure and formation energy", "method": {"name": "r²SCAN", "program": "our DFT code", "known_error": "On alloys and other crystals with few anions or none in our tests, it missed measured formation enthalpies by 0.05 eV per atom and volumes by 1.5% on average. Its competing phases and elements may have used one too. Put on one zero, their energies agreed within 0.13 meV per atom in nine of ten, but about one magnetic run in fifty ended in another state."}, "notes": ["A learned potential took the relaxation's first steps, and DFT finished it. No distortion of lower symmetry was looked for, except any that an order of spins or orbitals brings, so the crystal may be unstable against one.", "The values with spin–orbit coupling rest on a further run, with no atom moved. All the others leave it out. In our tests on six compounds, our DFT code and VASP differed by 0.01 eV per atom on average in the coupling's effect on the formation energy.", "The hull is built from a list of measured and predicted phases of these elements, in the same method. Most of those were relaxed by a learned potential and then loosely by DFT, which in a few left the potential's cell as it was.", "In our tests the cohesive energies of 22 transition metals missed by 0.4 eV per atom on average, and a compound carries its elements' errors in proportion.", "The states at the Fermi level are averaged over about 0.1 eV.", "A label such as Au1 counts that element's sites, in the structure's order.", "The formation energy is relative to fcc Cu, fcc Au and fcc Al.", "Our list of phases has no other structure of this formula, so none was compared."], "values": {"formation_energy_eV_per_atom": -0.293, "energy_above_hull_meV_per_atom": 0, "cohesive_energy_eV_per_atom": 3.83, "band_gap_eV": 0.0, "states_at_fermi_level_per_eV_per_atom": 0.23, "unenhanced_sommerfeld_coefficient_mJ_per_K2_per_mol_of_atoms": 0.55, "density_g_per_cm3": 13.06, "volume_Å3_per_atom": 16.44, "magnetic_order": "none", "formation_energy_with_spin_orbit_eV_per_atom": -0.309, "band_gap_with_spin_orbit_eV": 0.0, "states_at_fermi_level_with_spin_orbit_per_eV_per_atom": 0.24, "dimensions_of_bonding": 3, "is_polar": false, "nearest_neighbours_Å": {"Au–Al": 2.6, "Cu–Au": 2.71}, "neighbours": {"Cu": "8 Au at 2.71 Å and 6 Al at 3.04 Å", "Au1": "4 Al (1 at 2.60 and 3 at 2.71 Å), 1 Cu at 2.71 Å and 6 Au (3 at 2.98 and 3 at 3.03 Å)", "Au2": "4 Al (3 at 2.60 and 1 at 2.73 Å), 3 Cu at 2.71 Å and 3 Au at 3.03 Å", "Al": "8 Au (4 at 2.60, 3 at 2.71 and 1 at 2.73 Å) and 3 Cu at 3.04 Å"}, "lowest_mixture_of_other_formulas": [{"formula": "Au2CuAl", "space_group": "Fm-3m", "share_of_atoms": 0.429, "formation_energy_eV_per_atom": -0.262, "structure_is_from": "the Materials Project"}, {"formula": "Au7Al4", "space_group": "P2_1/m", "share_of_atoms": 0.393, "formation_energy_eV_per_atom": -0.349, "structure_is_from": "our own calculations"}, {"formula": "CuAu3Al", "space_group": "Cmcm", "share_of_atoms": 0.179, "formation_energy_eV_per_atom": -0.223, "structure_is_from": "Alexandria"}], "energy_above_that_mixture_meV_per_atom": -4}, "structure": {"cell": {"a": 4.355, "c": 21.025}, "sites": [["Cu", "3a", 0, 0, 0], ["Au", "6c", 0, 0, 0.1288], ["Au", "6c", 0, 0, 0.382], ["Al", "6c", 0, 0, 0.2523]], "relaxed_in": "r²SCAN", "before_relaxation": {"source": "a calculated one from the Alexandria database", "space_group": "R-3m", "cell": {"a": 4.405, "c": 21.278}, "sites": [["Cu", "3a", 0, 0, 0], ["Au", "6c", 0, 0, 0.1283], ["Au", "6c", 0, 0, 0.3808], ["Al", "6c", 0, 0, 0.2509]]}}, "notes_on_the_results": {"notes": ["The relaxed crystal is itself among the listed phases, one from Alexandria.", "No lower state came from starting with parallel spins."]}, "run_times": {"relaxation_and_ground_state": ["The learned potential PET-MAD, first guess at the structure, which DFT may not use (7 atoms): 15 s on 4 vCPUs (AMD EPYC).", "Our DFT code, r²SCAN single point, 5 runs (7 atoms): from 6 s (256 k-points, light settings) to 14 s (864 k-points) on 4 vCPUs (AMD EPYC), summing to 50 s.", "Our DFT code, r²SCAN relaxation (7 atoms, 392 k-points, 5 steps): 14 s on 4 vCPUs (AMD EPYC).", "Our DFT code, r²SCAN relaxation (7 atoms, 864 k-points, 5 steps): 11 s on 16 vCPUs (AMD EPYC).", "Our DFT code, r²SCAN single point with band energies (7 atoms, 500 k-points, bands at 213 k-points): 14 s on 4 vCPUs (AMD EPYC).", "Our DFT code, r²SCAN single point with density of states (7 atoms, 196 k-points, 1,568-point k-mesh for the density of states): 15 s on 4 vCPUs (AMD EPYC).", "Our DFT code, r²SCAN+SOC single point with density of states (7 atoms, 196 k-points, 1,568-point k-mesh for the density of states): 18 s on 16 vCPUs (AMD EPYC).", "Together these used 15 vCPU-minutes."]}}